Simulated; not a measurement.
{"formula": "NaV3O6", "space_group": "P-1", "property": "magnetic ground state among collinear orders", "method": {"name": "r²SCAN+U (U = 1 eV on V)", "program": "dft", "known_error": "On oxides and halides with a U in our tests, it told rightly whether a magnet has a net moment or is an antiferromagnet in 158 of 184, missed measured ordered moments by 0.3 μB on average, and gave an order to 10 of 11 that really have none. Its competing phases and elements may have used any of our builds. Put on one zero, their energies agreed within 0.13 meV per atom in nine of ten, but about one magnetic run in fifty ended in another state."}, "notes": ["The moments are spins alone, and a site's is that within a sphere whose radius is about 0.4 of its atom's shortest bond.", "A label such as V1 counts that element's sites, in the structure's order.", "In our tests on oxides, the gap in r²SCAN with a U missed measured ones by 0.5 eV on average, and was about as often too wide as too narrow."], "caution": "Some of these results are doubtful; see the notes after them.", "structure": {"cell": {"a": 2.976, "b": 8.321, "c": 9.264, "alpha": 73.17, "beta": 89.02, "gamma": 89.16}, "sites": [["Na", "2i", 0.2167, 0.3388, 0.4543], ["V", "2i", 0.2434, 0.6688, 0.9418], ["V", "2i", 0.2544, 0.0279, 0.3505], ["V", "2i", 0.2903, 0.2755, 0.791], ["O", "2i", 0.2387, 0.8101, 0.0769], ["O", "2i", 0.2396, 0.0865, 0.7092], ["O", "2i", 0.2562, 0.8729, 0.5532], ["O", "2i", 0.2544, 0.2188, 0.1898], ["O", "2i", 0.2572, 0.4434, 0.9116], ["O", "2i", 0.3261, 0.6158, 0.3462]], "relaxed_in": "r²SCAN+U (U = 1 eV on V)", "starting_structure": "a calculated one from the Alexandria database"}, "values": {"magnetic_order": "ferromagnetic", "kind_of_order_is_decided_in_this_method": true, "net_moment_μB_per_formula_unit": 4.0, "magnetisation_T": 0.42, "site_moments_μB": {"V1": 1.43, "V2": 0.98, "V3": 0.78, "O1": -0.04, "O2": -0.03, "O4": -0.08, "O6": -0.07}, "list_of_orders": [{"order": "parallel spins", "energy_meV_per_magnetic_atom": 0}, {"order": "spins opposed in none of the V1–V3 pairs at 3.01 Å, all of the V2–V2 pairs at 3.06 Å, none of the V1–V1 pairs at 3.08 Å and none of the V1–V3 pairs at 3.91 Å", "energy_meV_per_magnetic_atom": 2.3}, {"order": "spins opposed in none of the V1–V3 pairs at 3.01 Å, none of the V2–V2 pairs at 3.06 Å, all of the V1–V1 pairs at 3.08 Å and all of the V1–V3 pairs at 3.91 Å", "energy_meV_per_magnetic_atom": 2.9}]}, "ground_state": {"method": "r²SCAN+U", "program": "dft", "energy_above_hull_meV_per_atom": 51}, "notes_on_the_results": {"notes": ["By their coarse meshes of k-points, the list's energies can be several meV off.", "The pairs that O bridges at over 140° are V–O–V at 3.91 Å (156°).", "This is the lowest state found from 39 collinear starts. The list's distances and energies, per V, are from rougher runs with fewer k-points, on the structure relaxed from parallel spins. The list leaves out further states, from +5.1 up.", "The electrons with a U may settle in several states, and this is the lowest that a search found in this cell."]}}